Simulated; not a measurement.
{"formula": "Li2CuTaSe4", "space_group": "P-42m", "property": "Bader charges", "method": {"name": "r²SCAN+rVV10, with Bader's analysis of the density", "program": "our DFT code", "known_error": "In our tests on over 100 crystals, our DFT code's and VASP's mean charges of an element differed by 0.01 e in the median, and by about 0.3 e at most, in perchlorates, where our DFT code's match a calculation with all the electrons."}, "notes": ["A Bader charge is not an oxidation state: in a salt it's usually smaller, and in an alloy it also counts how the atoms share the space.", "Our own script averages the atoms' charges, and gives any maximum of the density on a bond between two like atoms of a non-metal or metalloid to those atoms.", "The values leave out spin–orbit coupling.", "The remaining notes are on the crystal's structure and ground state.", "r²SCAN+rVV10 puts Cu's and Ag's filled d levels too high, so such a compound's gap is typically 0.6 to 1.1 eV too narrow, and can close."], "structure": {"cell": {"a": 6.168, "c": 5.592}, "sites": [["Li", "2e", 0.5, 0, 0], ["Cu", "1b", 0.5, 0.5, 0.5], ["Ta", "1d", 0.5, 0.5, 0], ["Se", "4n", 0.2727, 0.2727, 0.247]], "relaxed_in": "r²SCAN+rVV10", "starting_structure": "a calculated one from the Open Quantum Materials Database"}, "values": {"mean_charges_e": {"Li": 0.88, "Cu": 0.35, "Ta": 1.72, "Se": -0.96}, "mean_basin_volumes_Å3": {"Li": 3.9, "Cu": 15.1, "Ta": 15.6, "Se": 42.7}}, "ground_state": {"method": "r²SCAN+rVV10", "program": "our DFT code", "energy_above_hull_meV_per_atom": 38, "magnetic_order": "none"}, "run_times": {"this_property": ["Our DFT code, r²SCAN+rVV10 single point with Bader charges (8 atoms, 180 k-points): 16 s on 4 vCPUs (AMD EPYC)."]}}